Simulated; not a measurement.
{"material": "amorphous Si₆₀B₄₀ oxynitride with 46% N", "nominal_atomic_percent": {"B": 16.24, "N": 27.33, "O": 32.08, "Si": 24.36}, "how_its_cells_were_made": "The learned potential PET-MAD-S 1.6 cooled 6 melts of about 99 atoms (starting temperature 3800 to 4200 K) at 110 K/ps, with its pressure corrected to DFT's, to 45% of their starting temperature, and then to 300 K in a few ps. VASP, in r²SCAN+rVV10 without spin, then relaxed each glass's atoms and volume at 0 K. Springs kept the hot anions from pairing. So fast a quench leaves more disorder than a real glass has, and the composition may really crystallise or unmix.", "caution": "Some of these results are doubtful; see the notes after them.", "cell": "Number 6 of 6. One cell's values scatter about the glass's.", "atoms_in_the_cell": {"B": 16, "N": 26, "O": 31, "Si": 23}, "structure": {"method": "A learned potential's quench, last relaxed in r²SCAN+rVV10 by our DFT code.", "cubic_cell_side_angstrom": 10.628, "positions_angstrom": {"B": [[8.36, 10.23, 10.42], [1.65, 9.91, 7.82], [10.19, 3.08, 2.16], [1.28, 6.95, 3.6], [8.67, 8.97, 3.51], [3.78, 8.59, 6.79], [4.24, 4.44, 7.27], [9.27, 7.25, 7.6], [7.71, 2.02, 6.49], [10.4, 5.39, 6.61], [7.06, 1.5, 0.75], [1.28, 3.62, 5.81], [5.33, 6.61, 6.71], [5.72, 6.44, 4.4], [9.74, 7.35, 5.12], [1.88, 3.9, 3.23]], "N": [[8.71, 8.29, 4.9], [6.19, 7.07, 5.61], [1.04, 3.32, 2.22], [9.4, 2.22, 2.98], [0.46, 4.26, 6.87], [3.11, 4.61, 2.79], [9.69, 6.48, 6.37], [8.53, 8.18, 2.42], [9.0, 1.44, 5.97], [6.34, 2.11, 10.33], [6.82, 1.61, 2.16], [2.96, 9.31, 7.75], [5.59, 5.01, 4.33], [7.11, 10.11, 9.48], [8.31, 0.71, 0.63], [0.96, 0.09, 6.85], [9.85, 3.73, 0.85], [8.81, 10.47, 3.53], [1.45, 3.25, 9.55], [7.98, 7.8, 7.59], [4.67, 0.61, 8.62], [9.3, 10.1, 8.04], [9.26, 9.07, 10.5], [5.44, 5.24, 7.07], [2.09, 5.14, 0.21], [3.58, 9.42, 2.87]], "O": [[1.11, 6.34, 2.39], [4.39, 3.35, 6.42], [9.15, 6.31, 0.35], [1.4, 4.09, 4.54], [3.18, 10.04, 0.02], [6.89, 9.68, 6.56], [3.12, 4.73, 8.0], [4.83, 2.73, 3.75], [4.08, 8.97, 5.5], [9.62, 4.53, 9.03], [4.18, 1.13, 1.87], [5.55, 9.7, 1.07], [4.9, 8.57, 9.41], [7.02, 7.68, 0.19], [4.32, 7.39, 7.2], [1.82, 2.47, 6.24], [5.47, 0.24, 4.08], [4.44, 3.98, 9.96], [0.59, 0.99, 4.44], [2.56, 7.25, 4.01], [5.55, 4.15, 1.64], [7.19, 1.59, 7.7], [3.51, 7.07, 1.52], [0.23, 7.22, 4.39], [10.12, 2.03, 8.26], [5.22, 7.21, 3.39], [7.25, 4.56, 10.37], [10.28, 7.56, 8.46], [1.04, 9.71, 9.07], [7.08, 3.05, 5.8], [3.08, 0.63, 4.94]], "Si": [[7.37, 8.18, 5.97], [10.2, 9.07, 9.11], [8.4, 0.96, 2.33], [2.88, 4.29, 9.55], [0.13, 3.47, 8.47], [8.55, 7.76, 0.85], [1.7, 0.98, 5.61], [10.0, 0.76, 7.26], [5.87, 3.73, 0.1], [5.78, 4.06, 5.79], [3.76, 7.75, 2.99], [2.52, 5.81, 1.68], [4.75, 4.2, 3.06], [5.37, 1.43, 2.96], [4.02, 10.21, 1.38], [0.95, 3.85, 0.52], [6.17, 1.09, 8.93], [9.62, 1.14, 4.36], [3.89, 9.88, 9.12], [4.05, 10.12, 4.38], [8.87, 4.79, 10.51], [7.74, 9.49, 7.95], [6.1, 8.9, 10.4]]}}, "density": {"method": "The volume that VASP's r²SCAN+rVV10 gave after the learned potential's quench.", "known_error": "It was 4% from the measured density (root mean square) in 45 oxide glasses and dense films.", "g_per_cm3": 2.32}, "thermal_conductivity": {"method": "Calculated by the harmonic theory of Allen and Feldman, in r²SCAN+rVV10 without spin, by our plane-wave PAW DFT code. That relaxed the cell's atoms again at its volume, to 0.003 eV/Å, and found its force constants by perturbation theory, at 500 eV and Γ. They were interpolated to 4×4×4 wavevectors, with the long-ranged forces of the Born charges. A mode's diffusivity sums its couplings to the others by the heat flux, and we gave that sum's delta function a Gaussian's standard deviation of 2.1 meV, which is four spacings of the lower half of the modes. The modes have Bose–Einstein statistics, and the structure is frozen at every temperature. Anharmonicity, the long free paths of sound waves, any electrons' heat and a film's interfaces are left out.", "known_error": "It usually reads low, and it failed its check on films. For about 55 bulk oxide glasses at room temperature, it gave a median 0.8 of the measured value, and 0.65 to 1.1 for eight in ten. About a quarter of those were measured as diffusivities, which we multiplied by our own heat capacities. For 19 oxide and nitride films the median was 0.8 too, but that range was 0.5 to 1.6, and it predicted the changes between one laboratory's films no better than assuming none. In–Zn and In–Ga–Zn oxides read 0.45 to 0.75, and no oxide of Hf or Zr could be checked. Other temperatures are nearly unchecked, and the cold values can be much lower still, as Si₃N₄'s was at 100 K.", "at_300_k_w_per_m_k": 0.94, "along_x_y_and_z_at_300_k_w_per_m_k": [0.916, 0.874, 1.03], "by_temperature_w_per_m_k": {"100 K": 0.385, "150 K": 0.581, "200 K": 0.732, "250 K": 0.849, "300 K": 0.94, "400 K": 1.07, "500 K": 1.15, "600 K": 1.21}}, "dielectric_response": {"method": "Perturbation theory in r²SCAN+rVV10 by our DFT code, on a shifted 2×2×2 mesh, with the ions' part from the harmonic modes at Γ. One soft mode can dominate that part in a cell.", "known_error": "These weren't themselves checked against measurements. In 356 oxide cells both constants were a median 2% above those of a method in VASP, whose static constant erred by about 25% against measured oxides. That one was 1.6 to 1.8 times too high for five of nine films with much La or Zr, and only 0.4 to 0.6 of the four highest measured constants, those of Nb₂O₅, SrTa₂O₆, LaLuO₃ and a bismuth borate.", "electronic_dielectric_constant": 2.81, "static_dielectric_constant": 4.91, "mean_born_charges_e": {"B": 2.15, "N": -2.05, "O": -1.74, "Si": 3.17}}, "notes_on_the_results": {"caution": ["In this cell, as last relaxed in r²SCAN+rVV10 by our DFT code, boron has only two neighbours within 2 Å at 1 of 16 sites. The learned potential's fast quench often leaves such atoms, which a real glass needn't have. In r²SCAN+rVV10, cells with them typically have a harmonic mode at 1,800 to 2,100 cm⁻¹, which cells without them lack."]}, "run_times": ["r²SCAN+rVV10 relaxation, perturbation theory with a field and Allen–Feldman sums in our DFT code (96 atoms): 323 s on 16 vCPUs (AMD EPYC)."]}